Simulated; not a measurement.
{"formula": "Eu2RhIrSn4", "space_group": "Amm2", "property": "plasma frequency and Fermi velocity", "method": {"name": "r²SCAN", "program": "The DFT code and BoltzTraP2 26.3.1", "known_error": "In our tests on 28 metals, its plasma frequencies missed the measured ones by 13% in the median and were mostly too high, most of all in the magnets Fe and FeSn, at 1.7 and 2.6 times the measured."}, "notes": ["BoltzTraP2 interpolated the bands from 509 irreducible k-points. The sums over the Fermi surface are at 300 K, without spin–orbit coupling. The plasma frequency is Drude's, unscreened. All electrons are taken to have one mean free path λ, which isn't calculated. Correlations that make electrons heavier are left out.", "These are the figures of the magnetic order that is given, and can change much with that order.", "The remaining notes are on the crystal's structure and ground state.", "r²SCAN puts Eu's filled 4f levels too high, which narrows the gap of a compound of divalent Eu or closes it, and its volume can be 5% too small.", "r²SCAN can choose the wrong magnetic order in a metal."], "caution": "The crystal's structure or ground state is in some doubt; see the notes after the results.", "structure": {"cell": {"a": 7.489, "b": 4.392, "c": 11.275}, "sites": [["Eu", "2a", 0, 0, 0], ["Eu", "2b", 0.5, 0, 0.1279], ["Rh", "2a", 0, 0, 0.2742], ["Ir", "2b", 0.5, 0, 0.8527], ["Sn", "4c", 0.201, 0, 0.7118], ["Sn", "4c", 0.2973, 0, 0.4131]], "relaxed_in": "r²SCAN", "starting_structure": "a calculated one from the Open Quantum Materials Database"}, "values": {"plasma_frequency_eV": 3.46, "rms_fermi_velocity_1e5_m_per_s": 4.47, "resistivity_times_mean_free_path_1e-16_ohm_m2": 20.7, "lowest_plasma_frequency_eV": 2.88, "highest_plasma_frequency_eV": 4.16, "resistivity_times_mean_free_path_along_best_axis_1e-16_ohm_m2": 14.5, "resistivity_times_mean_free_path_along_worst_axis_1e-16_ohm_m2": 27.7, "spin_polarisation_of_current_percent": -34}, "ground_state": {"method": "r²SCAN", "program": "dft", "energy_above_hull_meV_per_atom": 2, "magnetic_order": "ferromagnetic", "kind_of_order_is_decided_in_this_method": false}, "notes_on_the_results": {"notes": ["The plasma frequency is 4.16 eV along b, 3.21 along a and 2.88 along c, with a root mean square of 3.46.", "The resistivity times λ is 14.5 × 10⁻¹⁶ Ω m² along b, 25.0 along a and 27.7 along c, with a harmonic mean of 20.7.", "The mean plasma frequency is 1.99 eV for the majority spin and 2.84 eV for the minority spin, which add in squares. In these sums the two spins have 0.34 and 0.19 states per eV and atom, with root-mean-square velocities of 3.19 and 6.15 × 10⁵ m/s. With one relaxation time, the current's spin polarisation is 34%, in favour of the minority spin.", "The remaining notes are on the crystal's structure and ground state.", "The magnetic order is undecided, since the lowest states are too close to rank with confidence.", "Spin–orbit coupling takes the ground state's density of states at the Fermi level from 0.57 to 0.77 per eV per atom. So large a change may come from a sharp peak, and is then unreliable."]}, "run_times": {"this_property": ["r²SCAN single point with band energies, 5 runs (8 atoms, 576 k-points, spin-polarised): from 46 s (bands at 83 k-points) to 2.1 min (bands at 509 k-points) on 16 vCPUs (Intel Xeon), summing to 6.9 min.", "BoltzTraP2, band interpolation and Boltzmann transport, 3 runs (8 atoms, 23 bands): from 12 s (83 irreducible k-points) to 14 s (509 irreducible k-points) on 4 vCPUs (AMD EPYC), summing to 39 s.", "Together these used 1.9 vCPU-hours."]}}